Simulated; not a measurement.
{"material": "amorphous SiO₂/largely crystalline HfO₂ with an oxide layer of 75% Dy and 25% Ce", "family": "dipole layers between amorphous silica and largely crystalline hafnia", "design": {"dopant": "Ce", "codopant": "Dy", "share": 75}, "added_cations_1e14_per_cm2": {"Ce": 1.81, "Dy": 5.44}, "method": "Learned potentials made this structure. NEP89 quenched the two films, and PET-MAD relaxed them, and then, with every mass set to 25 u, melted the middle of the stack at 5000 K, held it at 3200 K for 4.5 ps, cooled it to 1400 K in 9 ps and then to 100 K, and relaxed it. r²SCAN in our DFT code at 500 eV (PAW, Γ point, dipole correction) then relaxed it for up to 12 steps, towards 0.12 eV/Å. Atoms tagged 0 stayed where the potentials put them, and those tagged 2 moved as one body. The undoped stacks' and crystalline oxides' values were calculated beforehand in our DFT code, with the same PAW files. A threshold shift is the vacuum step of a blank, which is the same stack with a layer of HfO₂, less this stack's. The learned potential is poor for open 4f shells, so it melted Y in place of Dy, and only the DFT relaxation tells the two apart. There Dy is trivalent, with its 4f electrons held in the core, so their levels are left out of the gap.", "check_against_measurements": "This method missed its check: for six elements, differences between mean shifts were 0.32 V off, where 0.25 was allowed and predicting no change gives 0.44. That supports a large change's direction, and not its size. The other quantities are unchecked. No measured shift was compared for Ce. Measured with Dy alone, in other stacks: about −0.25 V from a 1 nm cap, of which an unknown share reached the interface (Van Elshocht et al., Journal of Vacuum Science and Technology B 27, 209, 2009).", "limits": "There is no silicon channel, gate metal or fixed charge, and the layer was put at the interface by hand. The potentials have no explicit long-range electrostatics. PET-MAD's energies favour large dipoles more than r²SCAN's do, so it probably exaggerates differences between layers. The slab's free faces can set its gap. The melt's height is fixed by an assumed volume for each oxide, which the added thickness mostly repeats.", "note": "This is one small glass. Its step scatters from glass to glass by 0.6 to 1.2 V, depending on the layer, so only the mean of many is a prediction. A state's shares are as our DFT code divides it among the atoms, and another division would give other shares.", "caution": "Some of these results are doubtful; see the notes after them.", "zero_of_the_shifts": "The blank only adds HfO₂ to HfO₂, which should shift nothing, yet its vacuum step lies 0.26 ± 0.05 V from that of the stack with no layer, for an unknown cause. So the zero of these shifts is unsure by about that much, and those from the blank were mostly more negative than the measured ones.", "threshold_shift_of_all_cells_V": {"mean": -0.515, "standard_error": 0.065, "cells": 123, "mean_from_the_stack_with_no_layer": -0.246}, "r2SCAN": {"vacuum_step_hafnia_less_silica_eV": -0.642, "slab_gap_eV": 1.619, "highest_filled_state_shares": {"O": 0.95, "Si": 0.0, "Hf": 0.05, "Dy": 0.0, "Ce": 0.0}, "lowest_empty_state_shares": {"O": 0.03, "Si": 0.0, "Hf": 0.0, "Dy": 0.0, "Ce": 0.97}, "threshold_shift_V": -0.753, "largest_force_left_eV_per_angstrom": 0.062, "dopants": {"Ce": {"effective_coordination_number": 3.85, "oxygen_bond_angstrom": 2.124, "share_of_its_oxygens_on_Si": 0.44, "share_of_its_oxygens_on_Hf": 0.33}, "Dy": {"effective_coordination_number": 5.46, "oxygen_bond_angstrom": 2.279, "share_of_its_oxygens_on_Si": 0.31, "share_of_its_oxygens_on_Hf": 0.62}}, "Si_O_Si_bridges": 45, "oxygens_on_one_Si": 7, "O_O_bonds": 0}, "structure_from_the_learned_potentials": {"cell_angstrom": [10.5, 10.5, 29.0], "elements": "O O Si O Si O O O O O Si Si O O O O O O O Si O O Si O O O O O Si O O O O Si O Si O Si O O Si O O O Si O O O Si O Si Si Si Si Si O O O O O O O O O Si Si Si Si O Si O Si O O O Hf O O O O O O O Hf Hf O O O O O Hf Hf O O O O O O Hf Hf O O Hf O Hf O O Hf Hf O Hf Hf O O Hf O Hf O O Hf O O O O O O Hf O Hf O O Hf O O O Hf O Hf Hf O O Hf Hf O O O O O Dy O Dy Ce Dy O O Ce O O Dy O Dy O O Dy O", "tags": "111011001000011111000100110010101011101010011011010000000011000001111111212212121112222111212211112111111221122112221222212122221122111211222112111111111111111111111", "positions_angstrom": [[1.843, 1.273, 12.694], [1.044, 5.985, 11.711], [2.503, 0.254, 9.316], [2.556, 7.418, 8.611], [2.713, 2.142, 11.676], [4.318, 2.108, 12.112], [2.048, 0.667, 7.784], [3.734, 3.728, 5.85], [1.443, 9.611, 9.76], [0.396, 8.59, 7.566], [4.088, 7.032, 8.261], [5.14, 9.681, 6.732], [4.251, 5.845, 7.173], [8.513, 4.803, 14.997], [4.458, 8.052, 11.652], [8.03, 3.841, 12.169], [0.098, 7.479, 9.836], [0.332, 8.295, 19.202], [7.866, 5.01, 7.462], [4.957, 4.532, 6.535], [5.914, 10.472, 7.933], [8.163, 0.017, 9.308], [1.022, 4.642, 8.424], [4.654, 8.32, 7.471], [6.608, 1.728, 10.642], [6.262, 8.826, 9.979], [7.579, 8.41, 7.762], [7.849, 2.363, 8.201], [9.36, 2.861, 11.943], [9.134, 9.117, 5.69], [0.148, 3.775, 12.109], [1.551, 3.405, 7.512], [7.293, 4.401, 9.8], [1.189, 8.236, 8.915], [6.374, 1.614, 13.483], [1.214, 4.552, 10.89], [4.011, 5.797, 12.574], [7.139, 3.821, 8.281], [2.462, 3.709, 11.558], [9.204, 5.132, 5.318], [4.152, 5.243, 14.112], [6.347, 9.361, 5.656], [3.873, 10.435, 6.059], [2.148, 5.06, 9.514], [4.961, 9.322, 10.804], [7.524, 7.031, 5.575], [6.356, 5.982, 11.649], [2.454, 1.595, 10.162], [2.306, 0.413, 6.2], [3.929, 10.041, 9.775], [7.704, 5.474, 5.913], [7.001, 9.549, 8.756], [0.225, 5.644, 5.706], [2.143, 3.384, 5.97], [7.676, 8.526, 6.137], [5.615, 3.677, 7.752], [6.231, 4.824, 5.506], [2.024, 1.841, 5.467], [4.692, 6.465, 9.694], [9.206, 1.99, 10.582], [0.423, 7.21, 5.25], [0.58, 5.734, 7.3], [1.295, 9.807, 5.535], [1.266, 4.502, 5.142], [0.193, 8.676, 5.975], [4.837, 6.49, 11.343], [7.658, 5.138, 11.195], [7.944, 1.574, 9.668], [10.5, 4.238, 9.656], [5.768, 1.38, 12.003], [5.503, 10.282, 11.982], [10.339, 6.995, 11.354], [9.146, 6.941, 22.024], [0.882, 10.382, 15.263], [7.396, 9.693, 23.797], [5.649, 8.404, 23.418], [3.696, 0.356, 20.218], [2.15, 4.421, 21.834], [5.544, 4.389, 14.291], [3.9, 2.011, 23.856], [9.428, 5.748, 17.984], [1.981, 0.248, 18.082], [4.535, 8.898, 16.501], [9.152, 3.162, 23.422], [0.398, 0.577, 22.323], [5.654, 4.412, 21.837], [0.402, 2.011, 23.851], [7.034, 7.411, 14.991], [9.407, 0.157, 18.117], [7.487, 0.438, 20.186], [9.147, 8.405, 23.416], [9.062, 9.506, 19.73], [3.893, 9.695, 23.792], [7.397, 7.253, 23.844], [7.421, 5.771, 20.262], [0.471, 6.135, 15.468], [2.199, 5.924, 18.04], [3.901, 8.474, 19.138], [7.398, 5.822, 22.318], [0.354, 1.847, 17.942], [4.279, 3.461, 19.16], [3.48, 1.565, 16.619], [5.691, 4.908, 19.573], [1.84, 2.736, 19.06], [1.97, 9.49, 19.698], [3.895, 7.255, 23.844], [3.898, 4.45, 23.789], [3.67, 1.672, 18.621], [9.26, 10.174, 16.051], [0.393, 9.696, 23.788], [3.896, 5.824, 22.318], [3.779, 7.251, 17.398], [7.318, 8.593, 19.272], [7.402, 2.009, 23.858], [3.898, 0.577, 22.33], [0.4, 4.452, 23.785], [5.671, 9.619, 19.674], [5.652, 9.663, 21.839], [2.148, 6.943, 22.02], [5.652, 3.159, 23.424], [2.151, 1.691, 22.035], [1.003, 3.188, 16.523], [5.648, 6.937, 22.027], [9.321, 1.822, 16.268], [2.145, 9.667, 21.834], [9.15, 4.416, 21.834], [2.151, 3.163, 23.42], [5.651, 1.688, 22.042], [2.793, 10.124, 16.09], [9.602, 8.225, 16.483], [9.148, 1.691, 22.038], [7.399, 0.574, 22.331], [0.432, 5.32, 20.18], [8.885, 6.198, 11.37], [0.417, 0.23, 20.241], [2.147, 8.407, 23.413], [6.408, 2.808, 16.199], [0.404, 6.982, 17.458], [0.397, 5.826, 22.312], [7.402, 4.449, 23.792], [9.142, 9.666, 21.837], [8.996, 4.656, 19.549], [2.271, 4.637, 19.648], [0.398, 7.256, 23.84], [4.066, 0.09, 14.595], [7.293, 0.047, 16.209], [8.894, 9.562, 14.192], [10.306, 8.133, 12.503], [5.993, 9.407, 14.95], [7.14, 3.722, 18.815], [9.149, 7.299, 14.491], [0.758, 4.169, 14.826], [0.213, 10.375, 13.143], [3.006, 4.097, 14.416], [9.421, 1.817, 13.196], [7.895, 2.776, 14.748], [9.519, 2.782, 18.97], [2.058, 8.27, 16.871], [4.488, 2.29, 14.811], [4.232, 6.296, 15.377], [7.47, 1.673, 18.072], [5.42, 6.031, 17.895], [5.493, 0.676, 18.432], [6.49, 5.57, 15.964], [3.874, 5.732, 20.256]]}, "structure_after_r2SCAN": {"cell_angstrom": [10.5, 10.5, 29.0], "elements": "O O Si O Si O O O O O Si Si O O O O O O O Si O O Si O O O O O Si O O O O Si O Si O Si O O Si O O O Si O O O Si O Si Si Si Si Si O O O O O O O O O Si Si Si Si O Si O Si O O O Hf O O O O O O O Hf Hf O O O O O Hf Hf O O O O O O Hf Hf O O Hf O Hf O O Hf Hf O Hf Hf O O Hf O Hf O O Hf O O O O O O Hf O Hf O O Hf O O O Hf O Hf Hf O O Hf Hf O O O O O Dy O Dy Ce Dy O O Ce O O Dy O Dy O O Dy O", "tags": "111011001000011111000100110010101011101010011011010000000011000001111111212212121112222111212211112111111221122112221222212122221122111211222112111111111111111111111", "positions_angstrom": [[1.688, 1.233, 12.433], [0.939, 6.031, 11.708], [2.488, 0.272, 9.3], [2.556, 7.418, 8.611], [2.605, 2.159, 11.53], [4.215, 2.138, 11.92], [2.048, 0.667, 7.784], [3.734, 3.728, 5.85], [1.451, 9.612, 9.766], [0.396, 8.59, 7.566], [4.088, 7.032, 8.261], [5.14, 9.681, 6.732], [4.251, 5.845, 7.173], [8.3, 5.113, 14.753], [4.424, 8.11, 11.62], [7.944, 3.893, 12.094], [0.066, 7.475, 9.78], [-0.02, 8.602, 18.904], [7.866, 5.01, 7.462], [4.957, 4.532, 6.535], [5.914, 10.472, 7.933], [8.175, 0.006, 9.308], [1.022, 4.642, 8.424], [4.654, 8.32, 7.471], [6.561, 1.743, 10.546], [6.252, 8.853, 9.984], [7.579, 8.41, 7.762], [7.849, 2.363, 8.201], [9.279, 2.916, 11.9], [9.134, 9.117, 5.69], [0.036, 3.856, 12.103], [1.551, 3.405, 7.512], [7.217, 4.448, 9.773], [1.189, 8.236, 8.915], [6.242, 1.804, 13.336], [1.135, 4.603, 10.881], [3.803, 5.862, 12.387], [7.139, 3.821, 8.281], [2.34, 3.722, 11.542], [9.204, 5.132, 5.318], [3.926, 5.432, 13.96], [6.347, 9.361, 5.656], [3.873, 10.435, 6.059], [2.109, 5.106, 9.526], [4.95, 9.371, 10.79], [7.524, 7.031, 5.575], [6.273, 6.022, 11.651], [2.417, 1.692, 9.994], [2.306, 0.413, 6.2], [3.928, 10.112, 9.778], [7.704, 5.474, 5.913], [7.001, 9.549, 8.756], [0.225, 5.644, 5.706], [2.143, 3.384, 5.97], [7.676, 8.526, 6.137], [5.615, 3.677, 7.752], [6.231, 4.824, 5.506], [2.024, 1.841, 5.467], [4.713, 6.491, 9.662], [9.182, 2.004, 10.56], [0.423, 7.21, 5.25], [0.58, 5.734, 7.3], [1.295, 9.807, 5.535], [1.266, 4.502, 5.142], [0.193, 8.676, 5.975], [4.772, 6.547, 11.296], [7.566, 5.202, 11.151], [7.93, 1.564, 9.642], [10.469, 4.244, 9.631], [5.677, 1.448, 11.886], [5.5, 10.332, 11.969], [10.248, 7.033, 11.291], [8.795, 7.298, 21.57], [0.596, 10.568, 14.902], [7.046, 10.051, 23.343], [5.298, 8.762, 22.963], [3.37, 0.69, 19.793], [1.8, 4.778, 21.38], [5.345, 4.648, 14.143], [3.549, 2.368, 23.402], [9.019, 6.054, 17.512], [1.695, 0.547, 17.681], [4.221, 9.167, 16.155], [8.802, 3.52, 22.968], [0.047, 0.934, 21.869], [5.303, 4.77, 21.383], [0.051, 2.368, 23.396], [6.742, 7.644, 14.759], [9.048, 0.399, 17.759], [7.13, 0.735, 19.754], [8.796, 8.763, 22.962], [8.672, 9.743, 19.328], [3.543, 10.053, 23.337], [7.047, 7.611, 23.39], [7.083, 6.105, 19.822], [0.231, 6.444, 15.199], [1.873, 6.162, 17.584], [3.557, 8.794, 18.795], [7.047, 6.179, 21.863], [-0.008, 2.03, 17.844], [3.931, 3.816, 18.663], [3.153, 1.849, 16.224], [5.349, 5.218, 19.173], [1.53, 2.99, 18.811], [1.674, 9.784, 19.268], [3.544, 7.613, 23.389], [3.547, 4.808, 23.335], [3.338, 2.001, 18.209], [8.994, 10.456, 15.68], [0.043, 10.054, 23.334], [3.546, 6.182, 21.863], [3.462, 7.529, 17.037], [6.95, 8.881, 18.851], [7.051, 2.366, 23.404], [3.548, 0.934, 21.875], [0.049, 4.809, 23.331], [5.312, 9.941, 19.248], [5.301, 10.021, 21.385], [1.798, 7.301, 21.565], [5.302, 3.517, 22.97], [1.8, 2.049, 21.581], [0.692, 3.434, 16.389], [5.297, 7.295, 21.573], [9.052, 2.107, 16.024], [1.795, 10.024, 21.379], [8.8, 4.774, 21.38], [1.8, 3.52, 22.966], [5.3, 2.046, 21.588], [2.509, 10.404, 15.726], [9.336, 8.531, 16.191], [8.798, 2.049, 21.584], [7.049, 0.932, 21.876], [0.091, 5.703, 19.68], [8.79, 6.255, 11.284], [0.107, 0.65, 19.744], [1.796, 8.765, 22.959], [6.139, 2.998, 15.91], [0.09, 7.284, 17.217], [0.046, 6.184, 21.858], [7.052, 4.807, 23.338], [8.791, 10.024, 21.383], [8.636, 4.985, 19.118], [1.938, 4.928, 19.222], [0.048, 7.613, 23.385], [3.829, 0.339, 14.271], [7.026, 0.316, 15.879], [8.582, 9.732, 13.869], [10.155, 8.214, 12.374], [5.76, 9.652, 14.618], [6.802, 4.102, 18.304], [8.865, 7.513, 14.263], [0.568, 4.469, 14.741], [-0.026, 10.449, 12.829], [2.8, 4.284, 14.291], [9.251, 1.895, 13.147], [7.696, 3.064, 14.542], [9.12, 3.066, 18.714], [1.727, 8.596, 16.646], [4.328, 2.512, 14.555], [3.93, 6.56, 15.13], [7.157, 1.948, 17.717], [5.132, 6.422, 17.581], [5.151, 0.998, 18.018], [6.306, 5.844, 15.794], [3.516, 6.062, 19.807]]}, "notes_on_the_results": {"known_limit": "Where our DFT code holds a lanthanide's 4f shell in the core, it uses pslibrary's PAW files with an added f projector. That projector was set by agreement with VASP, so a repeat in VASP isn't wholly independent. "}, "run_times": ["melt and quench of 2 cells with the learned potential PET-MAD, 64 runs (165 atoms): 2,135 to 6,013 s each on 4 vCPUs (AMD EPYC, Intel Xeon).", "r²SCAN relaxation in our DFT code, 128 runs (165 atoms): 300 to 4,334 s each on 16 vCPUs (AMD EPYC, Intel Xeon).", "HSE06 single point in our DFT code, 4 runs (165 atoms): 596 to 1,143 s each on 16 vCPUs (AMD EPYC, Intel Xeon)."]}